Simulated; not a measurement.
{"formula": "BaNdMn2O5", "space_group": "P4/mmm", "property": "magnetic ground state among collinear orders", "method": {"name": "r²SCAN+U (U = 1.7 eV on Mn)", "program": "our DFT code", "known_error": "On oxides and halides with a U in our tests, it told rightly whether a magnet has a net moment or is an antiferromagnet in 158 of 184, missed measured ordered moments by 0.3 μB on average, and gave an order to 10 of 11 that really have none. Its competing phases and elements may have used one too. Put on one zero, their energies agreed within 0.13 meV per atom in nine of ten, but about one magnetic run in fifty ended in another state."}, "notes": ["The moments are spins alone, and a site's is that within a sphere whose radius is about 0.4 of its atom's shortest bond.", "Nd is calculated as trivalent, with its 4f electrons held in the core, so their moment and levels are left out. Its PAW file is pslibrary's, regenerated with an added f projector that was set by agreement with VASP."], "caution": "Some of these results are doubtful; see the notes after them.", "structure": {"cell": {"a": 3.981, "c": 7.709}, "sites": [["Ba", "1a", 0, 0, 0], ["Nd", "1b", 0, 0, 0.5], ["Mn", "2h", 0.5, 0.5, 0.2614], ["O", "1c", 0.5, 0.5, 0], ["O", "4i", 0, 0.5, 0.3057]], "relaxed_in": "r²SCAN+U (U = 1.7 eV on Mn)", "starting_structure": "a calculated one from the Materials Project"}, "values": {"magnetic_order_without_4f_moments": "antiferromagnetic", "kind_of_order_is_decided_in_this_method": false, "net_moment_without_4f_moments_μB_per_formula_unit": 0.0, "site_moments_without_4f_moments_μB": {"Mn": [3.69, -3.69]}, "list_of_orders": [{"order": "the ground state's order (spins opposed in all of the Mn–Mn pairs at 3.73 Å, none at 3.98 Å and all at 4.06 Å)", "energy_meV_per_magnetic_atom": -81}, {"order": "spins opposed in none of the Mn–Mn pairs at 3.73 Å, none at 3.98 Å and all at 4.06 Å", "energy_meV_per_magnetic_atom": -44}, {"order": "spins opposed in all of the Mn–Mn pairs at 3.73 Å, none at 3.98 Å and none at 4.06 Å", "energy_meV_per_magnetic_atom": -40}, {"order": "parallel spins", "energy_meV_per_magnetic_atom": 0}, {"order": "spins opposed in all of the Mn–Mn pairs at 3.73 Å, all at 3.98 Å and all at 4.06 Å", "energy_meV_per_magnetic_atom": 161}]}, "ground_state": {"method": "r²SCAN+U", "program": "our DFT code", "energy_above_hull_meV_per_atom": 0}, "notes_on_the_results": {"notes": ["By their coarse meshes of k-points, the list's energies can be several meV off.", "Spins are opposed in all of the Mn–Mn pairs at 3.68 Å and in none at 3.98 Å. The spins form alternating (001) layers, 3.7 to 4.0 Å apart. The pairs that O bridges at over 140° are Mn–O–Mn at 3.98 Å (161°), all parallel; and Mn–O–Mn at 4.03 Å (180°), all opposed.", "This is the lowest state found from 12 collinear starts. The list's distances and energies, per Mn, are from rougher runs with fewer k-points, on the structure relaxed from parallel spins. With the two compared states relaxed and with the full k-points, this state lies 87 meV per Mn below parallel spins. The list leaves out further states, from +3.6 up.", "The Mn ions lie on a symmetry axis and, by a rough count from the net moment, may have their d level partly filled, and no run started from a Jahn–Teller distortion that alternates from ion to ion. So r²SCAN+U could have missed a gap that needs such a distortion, or an order of the orbitals or charges.", "The electrons with a U may settle in several states, and this is the lowest that a search found in this cell.", "The crystal comes out as a metal with its U, which suits insulators: a U favours moments, and an order of charges or orbitals that would open a gap can be missed."]}}